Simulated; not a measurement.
{"material": "amorphous SiO₂/largely crystalline HfO₂ with an oxide layer of 75% Be and 25% Mg", "family": "dipole layers between amorphous silica and largely crystalline hafnia", "design": {"dopant": "Be", "codopant": "Mg", "share": 25}, "added_cations_1e14_per_cm2": {"Be": 5.44, "Mg": 1.81}, "method": "Learned potentials made this structure. NEP89 quenched the two films, and PET-MAD relaxed them, and then, with every mass set to 25 u, melted the middle of the stack at 5000 K, held it at 3200 K for 4.5 ps, cooled it to 1400 K in 9 ps and then to 100 K, and relaxed it. r²SCAN at 500 eV (PAW, Γ point, dipole correction) then relaxed it for up to 12 steps, towards 0.12 eV/Å. Atoms tagged 0 stayed where the potentials put them, and those tagged 2 moved as one body. The undoped stacks' and crystalline oxides' values were calculated beforehand in the DFT code, with the same PAW files. A threshold shift is the vacuum step of a blank, which is the same stack with a layer of HfO₂, less this stack's.", "check_against_measurements": "This method missed its check: for six elements, differences between mean shifts were 0.32 V off, where 0.25 was allowed and predicting no change gives 0.44. That supports a large change's direction, and not its size. The other quantities are unchecked. No measured shift was compared for Be.", "limits": "There is no silicon channel, gate metal or fixed charge, and the layer was put at the interface by hand. The potentials have no explicit long-range electrostatics. PET-MAD's energies favour large dipoles more than r²SCAN's do, so it probably exaggerates differences between layers. The slab's free faces can set its gap. The melt's height is fixed by an assumed volume for each oxide, which the added thickness mostly repeats.", "note": "This is one small glass. Its step scatters from glass to glass by 0.6 to 1.2 V, depending on the layer, so only the mean of many is a prediction. A state's shares are as the DFT code divides it among the atoms, and another division would give other shares.", "zero_of_the_shifts": "The blank only adds HfO₂ to HfO₂, which should shift nothing, yet its vacuum step lies 0.26 ± 0.05 V from that of the stack with no layer, for an unknown cause. So the zero of these shifts is unsure by about that much, and those from the blank were mostly more negative than the measured ones.", "threshold_shift_of_all_cells_V": {"mean": 0.016, "standard_error": 0.08, "cells": 127, "mean_from_the_stack_with_no_layer": 0.277}, "r2SCAN": {"vacuum_step_hafnia_less_silica_eV": -2.103, "slab_gap_eV": 4.083, "highest_filled_state_shares": {"O": 0.94, "Si": 0.04, "Hf": 0.0, "Be": 0.02, "Mg": 0.0}, "lowest_empty_state_shares": {"O": 0.4, "Si": 0.0, "Hf": 0.6, "Be": 0.0, "Mg": 0.0}, "threshold_shift_V": 0.326, "largest_force_left_eV_per_angstrom": 0.09, "dopants": {"Be": {"effective_coordination_number": 3.37, "oxygen_bond_angstrom": 1.588, "share_of_its_oxygens_on_Si": 0.56, "share_of_its_oxygens_on_Hf": 0.62}, "Mg": {"effective_coordination_number": 4.47, "oxygen_bond_angstrom": 2.061, "share_of_its_oxygens_on_Si": 0.5, "share_of_its_oxygens_on_Hf": 0.75}}, "Si_O_Si_bridges": 39, "oxygens_on_one_Si": 18, "O_O_bonds": 0}, "structure_from_the_learned_potentials": {"cell_angstrom": [10.5, 10.5, 28.0], "elements": "O O Si O Si Si Si O O O O Si O O O O O O O Si O Si O Si O Si Si O O Si O Si O O O O O Si O O Si O Si Si O O Si O O O O Si Si O O O Si O Si O O O O O O O O Si O Si Si O O O O O Hf O O Hf Hf Hf O O Hf O O O O O Hf O O Hf Hf Hf Hf O O O O O Hf O Hf O O O Hf O O O O O O O Hf Hf Hf Hf Hf O Hf Hf O O O O O O Hf O O Hf O O O Hf O O Hf O O O O O Be O O Mg Be O Be O Mg Be O O Be Be", "tags": "1010111001001001011010101001001001000011101110100000010011100111011000101121211111112112222112121211112112212112222211111121211111112111122111111111111111111111", "positions_angstrom": [[3.534, 1.248, 9.947], [4.858, 1.587, 7.58], [4.822, 6.682, 9.467], [4.294, 5.002, 6.658], [0.299, 5.073, 12.678], [2.456, 0.469, 10.916], [0.616, 1.911, 17.299], [9.667, 4.363, 6.063], [8.791, 8.791, 8.206], [1.08, 0.524, 10.044], [9.619, 6.216, 7.726], [8.195, 3.984, 6.684], [3.645, 4.56, 12.785], [8.882, 0.385, 5.111], [7.023, 5.058, 6.327], [9.804, 6.403, 12.452], [2.601, 3.229, 5.847], [2.902, 9.515, 11.409], [10.086, 2.86, 9.906], [2.325, 1.642, 5.948], [0.323, 10.416, 14.188], [7.65, 1.052, 5.957], [6.834, 0.068, 18.467], [9.894, 7.629, 8.462], [3.17, 8.492, 14.002], [5.708, 5.776, 6.915], [1.197, 8.036, 6.187], [9.168, 4.4, 15.986], [0.794, 8.129, 7.784], [0.125, 5.529, 6.632], [5.432, 7.701, 10.564], [8.999, 10.402, 8.212], [2.305, 1.253, 7.551], [7.959, 7.77, 11.092], [0.942, 1.291, 5.205], [7.701, 0.554, 7.509], [5.988, 5.991, 8.503], [3.509, 1.893, 8.457], [6.422, 9.803, 12.02], [2.843, 6.868, 12.36], [2.969, 5.435, 11.593], [0.524, 9.231, 5.334], [6.515, 8.236, 11.639], [3.587, 9.819, 14.81], [9.777, 3.864, 12.9], [8.339, 3.732, 8.28], [1.385, 1.067, 13.686], [3.242, 3.494, 8.467], [4.696, 9.592, 7.023], [5.389, 7.23, 6.254], [7.774, 2.646, 5.904], [4.857, 0.524, 6.322], [4.173, 8.086, 6.931], [7.848, 3.047, 11.159], [3.883, 7.493, 8.425], [3.593, 0.827, 5.338], [8.69, 3.719, 9.884], [10.154, 2.775, 18.269], [9.14, 6.694, 10.99], [1.544, 5.079, 7.292], [6.196, 0.616, 5.424], [8.751, 5.282, 10.324], [2.064, 1.347, 12.234], [10.214, 7.402, 10.022], [0.556, 6.672, 5.566], [9.057, 0.442, 9.705], [1.41, 4.922, 11.48], [10.387, 0.167, 5.691], [2.803, 8.039, 6.07], [2.924, 4.26, 7.062], [10.222, 1.298, 10.444], [10.269, 0.291, 7.302], [5.123, 2.902, 19.388], [8.571, 1.024, 20.026], [6.156, 4.588, 21.065], [9.723, 7.884, 15.948], [1.881, 6.334, 22.042], [5.212, 6.305, 19.554], [9.19, 9.729, 17.563], [2.044, 6.391, 18.122], [2.975, 6.167, 14.473], [5.6, 10.278, 16.87], [3.873, 5.606, 10.265], [8.547, 8.095, 19.946], [9.566, 1.086, 21.82], [7.567, 2.926, 18.388], [1.93, 2.677, 16.782], [6.155, 1.088, 21.072], [8.352, 2.836, 22.166], [3.211, 8.086, 22.003], [7.044, 6.34, 20.447], [5.012, 5.962, 14.809], [7.805, 6.297, 18.007], [1.882, 9.832, 22.045], [4.223, 7.993, 20.255], [7.045, 2.837, 20.447], [4.15, 3.113, 17.321], [8.35, 6.33, 22.162], [8.048, 2.097, 13.544], [3.142, 4.668, 18.305], [0.946, 5.53, 14.116], [3.435, 7.92, 18.396], [9.568, 4.586, 21.807], [1.008, 0.538, 17.98], [4.884, 3.565, 14.138], [3.207, 1.084, 21.993], [0.13, 2.828, 21.103], [0.01, 5.87, 18.076], [7.045, 9.838, 20.45], [8.53, 4.667, 20.06], [2.668, 6.302, 20.208], [8.35, 9.832, 22.172], [0.129, 6.334, 21.106], [0.129, 9.832, 21.115], [6.154, 8.088, 21.074], [0.842, 4.581, 22.879], [4.085, 4.572, 20.182], [4.184, 1.134, 20.201], [9.38, 9.85, 15.468], [9.002, 4.457, 17.958], [6.72, 0.486, 13.61], [3.189, 4.13, 15.283], [9.567, 8.086, 21.815], [6.2, 6.379, 16.634], [3.209, 4.588, 21.991], [7.493, 6.567, 15.002], [9.871, 1.463, 16.232], [2.639, 9.94, 20.133], [7.416, 0.51, 15.995], [6.542, 4.455, 13.38], [9.522, 7.797, 18.025], [5.033, 9.77, 19.842], [0.841, 1.086, 22.889], [8.436, 1.149, 17.905], [5.515, 4.605, 17.106], [0.934, 8.256, 18.362], [2.359, 6.684, 16.216], [1.88, 2.833, 22.04], [0.84, 8.08, 22.887], [5.929, 8.34, 16.914], [2.419, 9.69, 18.145], [5.635, 2.115, 12.939], [4.008, 0.962, 18.062], [2.803, 2.804, 20.25], [2.773, 0.648, 14.478], [9.932, 1.334, 12.008], [1.98, 3.192, 15.326], [7.983, 9.266, 14.156], [5.203, 10.148, 14.708], [9.572, 6.116, 15.053], [9.034, 2.535, 12.306], [3.515, 9.607, 16.408], [7.335, 7.888, 14.16], [1.008, 2.512, 14.356], [9.507, 2.922, 14.715], [6.342, 5.952, 13.846], [6.367, 7.389, 13.04], [5.045, 2.287, 15.74], [2.956, 8.416, 12.414], [6.968, 3.113, 12.579]]}, "structure_after_r2SCAN": {"cell_angstrom": [10.5, 10.5, 28.0], "elements": "O O Si O Si Si Si O O O O Si O O O O O O O Si O Si O Si O Si Si O O Si O Si O O O O O Si O O Si O Si Si O O Si O O O O Si Si O O O Si O Si O O O O O O O O Si O Si Si O O O O O Hf O O Hf Hf Hf O O Hf O O O O O Hf O O Hf Hf Hf Hf O O O O O Hf O Hf O O O Hf O O O O O O O Hf Hf Hf Hf Hf O Hf Hf O O O O O O Hf O O Hf O O O Hf O O Hf O O O O O Be O O Mg Be O Be O Mg Be O O Be Be", "tags": "1010111001001001011010101001001001000011101110100000010011100111011000101121211111112112222112121211112112212112222211111121211111112111122111111111111111111111", "positions_angstrom": [[3.586, 1.257, 9.935], [4.858, 1.587, 7.58], [4.875, 6.734, 9.456], [4.294, 5.002, 6.658], [0.493, 5.141, 12.681], [2.51, 0.502, 10.906], [0.906, 2.131, 17.29], [9.667, 4.363, 6.063], [8.791, 8.791, 8.206], [1.129, 0.478, 10.053], [9.619, 6.216, 7.726], [8.195, 3.984, 6.684], [3.834, 4.656, 12.809], [8.882, 0.385, 5.111], [7.023, 5.058, 6.327], [9.96, 6.449, 12.451], [2.601, 3.229, 5.847], [3.006, 9.587, 11.444], [10.176, 2.827, 9.828], [2.325, 1.642, 5.948], [0.59, 10.597, 14.217], [7.65, 1.052, 5.957], [7.127, 0.337, 18.411], [9.894, 7.629, 8.462], [3.461, 8.625, 13.987], [5.708, 5.776, 6.915], [1.197, 8.036, 6.187], [9.428, 4.619, 15.938], [0.794, 8.129, 7.784], [0.125, 5.529, 6.632], [5.512, 7.772, 10.528], [8.999, 10.402, 8.212], [2.305, 1.253, 7.551], [8.042, 7.701, 11.038], [0.942, 1.291, 5.205], [7.701, 0.554, 7.509], [5.988, 5.991, 8.503], [3.509, 1.893, 8.457], [6.641, 9.889, 11.861], [3.019, 6.953, 12.371], [3.128, 5.505, 11.618], [0.524, 9.231, 5.334], [6.643, 8.299, 11.559], [3.901, 9.98, 14.735], [10.0, 3.909, 12.87], [8.339, 3.732, 8.28], [1.653, 1.221, 13.688], [3.242, 3.494, 8.467], [4.696, 9.592, 7.023], [5.389, 7.23, 6.254], [7.774, 2.646, 5.904], [4.857, 0.524, 6.322], [4.173, 8.086, 6.931], [7.986, 3.11, 11.157], [3.883, 7.493, 8.425], [3.593, 0.827, 5.338], [8.806, 3.724, 9.848], [10.474, 3.045, 18.237], [9.278, 6.69, 10.983], [1.544, 5.079, 7.292], [6.196, 0.616, 5.424], [8.959, 5.272, 10.309], [2.141, 1.47, 12.168], [10.308, 7.439, 10.008], [0.556, 6.672, 5.566], [9.085, 0.431, 9.705], [1.584, 4.993, 11.479], [10.387, 0.167, 5.691], [2.803, 8.039, 6.07], [2.924, 4.26, 7.062], [10.273, 1.277, 10.412], [10.269, 0.291, 7.302], [5.444, 3.154, 19.345], [8.903, 1.263, 19.969], [6.487, 4.854, 21.007], [9.958, 8.083, 15.897], [2.213, 6.6, 21.984], [5.545, 6.572, 19.487], [9.46, 9.946, 17.514], [2.347, 6.646, 18.087], [3.227, 6.298, 14.457], [5.914, 10.551, 16.783], [3.992, 5.638, 10.276], [8.875, 8.351, 19.89], [9.898, 1.351, 21.761], [7.888, 3.168, 18.354], [2.228, 2.864, 16.765], [6.486, 1.353, 21.014], [8.684, 3.101, 22.108], [3.542, 8.352, 21.945], [7.375, 6.606, 20.388], [5.249, 6.136, 14.79], [8.098, 6.537, 17.958], [2.213, 10.097, 21.987], [4.549, 8.261, 20.198], [7.376, 3.102, 20.389], [4.439, 3.343, 17.292], [8.682, 6.596, 22.104], [8.238, 2.246, 13.555], [3.457, 4.928, 18.261], [1.161, 5.624, 14.1], [3.747, 8.183, 18.34], [9.9, 4.852, 21.749], [1.263, 0.766, 18.007], [5.146, 3.696, 14.126], [3.538, 1.35, 21.935], [0.461, 3.094, 21.045], [0.325, 6.103, 18.043], [7.376, 10.104, 20.392], [8.858, 4.927, 20.009], [3.003, 6.568, 20.163], [8.681, 10.098, 22.114], [0.46, 6.599, 21.048], [0.46, 10.097, 21.057], [6.485, 8.353, 21.016], [1.173, 4.847, 22.821], [4.417, 4.84, 20.127], [4.517, 1.39, 20.157], [9.582, 10.047, 15.423], [9.316, 4.71, 17.904], [6.969, 0.602, 13.413], [3.483, 4.29, 15.295], [9.898, 8.352, 21.757], [6.476, 6.614, 16.594], [3.54, 4.853, 21.933], [7.728, 6.757, 14.932], [10.162, 1.687, 16.22], [2.966, 10.185, 20.087], [7.738, 0.697, 15.945], [6.761, 4.621, 13.338], [9.837, 8.035, 17.963], [5.365, 10.034, 19.806], [1.172, 1.352, 22.83], [8.75, 1.384, 17.865], [5.817, 4.822, 17.052], [1.244, 8.51, 18.29], [2.608, 6.879, 16.174], [2.212, 3.099, 21.982], [1.171, 8.346, 22.829], [6.246, 8.597, 16.816], [2.733, 9.956, 18.092], [5.837, 2.265, 12.886], [4.285, 1.194, 18.041], [3.126, 3.07, 20.199], [3.094, 0.804, 14.354], [9.968, 1.339, 11.968], [2.256, 3.373, 15.313], [8.212, 9.435, 14.072], [5.51, 10.315, 14.598], [9.807, 6.327, 14.969], [9.203, 2.612, 12.299], [3.824, 9.869, 16.342], [7.527, 8.075, 14.093], [1.304, 2.675, 14.345], [9.734, 3.084, 14.707], [6.555, 6.119, 13.824], [6.505, 7.562, 13.022], [5.342, 2.425, 15.753], [3.14, 8.497, 12.432], [7.158, 3.264, 12.548]]}, "run_times": ["melt and quench of 2 cells with the learned potential PET-MAD, 64 runs (160 atoms): 1,995 to 9,053 s each on 4 vCPUs (AMD EPYC, Intel Xeon).", "r²SCAN relaxation, 128 runs (160 atoms): 138 to 1,126 s each on 16 vCPUs (AMD EPYC, Intel Xeon).", "HSE06 single point, 4 runs (160 atoms): 583 to 738 s each on 16 vCPUs (Intel Xeon)."]}